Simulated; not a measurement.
{"formula": "La8NiIr3Au4", "space_group": "R-3m", "property": "electric field gradients and quadrupole couplings", "method": {"name": "r²SCAN", "program": "dft", "known_error": "In our tests on 74 crystals, 83 quadrupole couplings of various elements lay typically 10% from the measured ones, and within 25% four times in five, though small ones can be far off."}, "notes": ["Spin–orbit coupling is left out, which can move the gradients at and beside Ir and Au. In our tests it moved some heavy elements' by next to nothing, and Bi's in Bi₂Se₃ by over half."], "caution": "Some of these results are doubtful; see the notes after them.", "structure": {"cell": {"a": 8.44, "c": 21.617}, "sites": [["La", "6c", 0, 0, 0.26], ["La", "18h", 0.1654, 0.8346, 0.5936], ["Ni", "3a", 0, 0, 0], ["Ir", "9e", 0.5, 0, 0], ["Au", "3b", 0, 0, 0.5], ["Au", "9d", 0.5, 0, 0.5]], "relaxed_in": "r²SCAN", "starting_structure": "a calculated one from the Alexandria database"}, "values": {"sites": null}, "ground_state": {"method": "r²SCAN", "program": "dft", "energy_above_hull_meV_per_atom": 52, "magnetic_order": "none"}, "notes_on_the_results": {"notes": ["The gradients are for atoms at rest. Vzz is the tensor's principal value of largest size, in 10²¹ V/m², and η its asymmetry. C_Q is the size of eQVzz/h, for ¹⁹⁷Au, which has spin 3/2 and Q = +547 mb (Stone, IAEA, INDC(NDS)-0833, 2021). A site's number counts its element's sites in the structure's order. None is given as a value, since a gradient at Au didn't settle.", "The gradient at Au1 didn't settle, since its Vzz of about +1.06 changes by 0.73 on a coarser mesh of k-points.", "At Au2, Vzz = ±2.20 and η = 0.99, so ¹⁹⁷Au has C_Q = 29.1 MHz and its NQR line at 16.7 MHz. A coarser mesh of k-points changes it by 23%.", "By Löwdin's projections, Au2's d orbitals hold 9.65 electrons, and dxy + dx²−y² − (dxz + dyz)/2 − dz² is +0.02, with z along the axis of Vzz. These counts move charge from anions to cations, so they compare only between sites with like neighbours, and to about 0.03 electron. A positive imbalance makes Vzz more positive, but uneven p orbitals, which aren't counted, often outweigh it.", "Vzz at other sites: La1 −0.67, La2 +1.40, Ni −1.73, Ir −5.75.", "At another element's site that isn't called unsure, a coarser mesh of k-points may change the gradient by up to a quarter, or by 0.04 × 10²¹ V/m² where it is small."]}, "run_times": {"this_property": ["r²SCAN single point with electric field gradients, 2 runs (16 atoms, 800 eV cutoff): 57 s (432 k-points) and 71 s (6×6×6 k-mesh) on 16 vCPUs.", "r²SCAN single point (16 atoms, 8×8×8 k-mesh): 25 s on 16 vCPUs (AMD EPYC).", "Together these used 41 vCPU-minutes."]}}